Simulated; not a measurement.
{"formula": "BeSiN2", "space_group": "I-42d", "property": "point defect", "of": {"defect": "P on Si's site"}, "method": {"name": "HSE06 supercell at one k-point, with the atoms held where r²SCAN left them after a search in PBEsol, and corrected for its size", "program": "VASP 6.6.1, with our DFT code for the band gap and the permittivities, and pydefect 0.10.1 for the correction"}, "notes": ["Charges from +1 to −1 were calculated, in a supercell of 96 atoms whose images lie 9.5 Å apart. There, at one mean-value k-point, away from Γ, VASP relaxed ten defect structures with PBEsol, and then, with r²SCAN, the best at each charge that the defect held. A relaxation stops, often at its first step in the second functional, once it is predicted to gain under 4 meV more in the first or 8 meV in the second, and that gain is counted. One that runs out of steps may have up to 50 meV left. The size correction (after Kumagai and Oba) uses a static permittivity of 8.2 to 8.4 by axis.", "Only the nearest neighbours are listed, so longer bonds may be left out.", "The remaining notes are on the crystal's structure and ground state.", "The gap in r²SCAN is typically 20 to 30% too narrow, by our tests."], "caution": "Some of these results are doubtful; see the notes after them.", "structure": {"cell": {"a": 4.051, "c": 8.116}, "sites": [["Be", "4a", 0, 0, 0], ["Si", "4b", 0, 0, 0.5], ["N", "8d", 0.2558, 0.25, 0.125]], "relaxed_in": "r²SCAN", "starting_structure": "a calculated one from the Alexandria database"}, "values": {"host_band_gap_eV": 4.87, "stable_charges": [1, 0], "transition_levels": [{"charges": "+1/0", "above_valence_band_eV": 4.8, "below_conduction_band_eV": 0.07, "kind": "shallow donor"}]}, "ground_state": {"method": "r²SCAN", "program": "our DFT code", "energy_above_hull_meV_per_atom": 0, "magnetic_order": "none"}, "notes_on_the_results": {"notes": ["VASP then ran HSE06 on two of the defect's structures and on the perfect cell, with the atoms held. Those are the states that were stable in r²SCAN or might become so, and the hybrid hasn't tested any other charge. The valence-band top is the perfect cell's highest level, moved by r²SCAN's step from its k-point to the true top, and the gap of 4.9 eV is HSE06's by our DFT code.", "As the Fermi level rises through the gap, the defect's charge goes from +1 to 0. (+1/0) is shallow: no deeper state of its electron was found, and a hydrogen-like model with a calculated band mass of 0.36 free-electron masses binds it by roughly 0.071 eV. No negative state was found to be stable in the gap.", "Counting from the valence-band top, the study from r²SCAN's energies, in the same gap, has (+1/0) shallow, about 0.071 eV from the conduction-band bottom by a hydrogen-like model.", "At a charge of +1, it has 4 N at 1.66 Å, where Si had 4 N at 1.74 Å.", "In HSE06 some of the charge is in a band at a charge of 0, so that state is left out.", "These further numbers aren't settled. A state at a charge of 0 isn't counted, since some of the charge is in a band. If it is counted, then by HSE06's own states, at +1 and 0, (+1/0) lies 0.34 eV inside the conduction band. The energy of so spread an electron depends on the cell. At its one k-point, the perfect crystal's lowest empty level lies 0.85 eV above the conduction-band bottom, and the electron gains up to 0.16 eV by exchange with itself.", "A shallow level's depth isn't the hybrid's own, since the model takes its mass and permittivity from the study in r²SCAN. HSE06 often makes so wide a gap too narrow, by a few tenths of an eV or, in the widest, by over 2 eV, so levels may lie further from one edge or both than is given, and one just inside the true gap may be missed.", "Another form of this crystal is 2 meV per atom lower, so this one may be unstable to a distortion that this supercell can't hold."], "on_the_method": {"known_error": "Twenty donors' levels were 0.13 eV from measured ones on average, but the eight deeper than 0.1 eV were 0.3 off and the worst 1.2."}}, "run_times": {"this_property": ["Our DFT code, r²SCAN single point (8 atoms, 128 k-points): 5 s on 4 vCPUs (Intel Xeon).", "Our DFT code, HSE06 single point with band energies (8 atoms, 75 k-points, bands at 1 k-point): 8 s on 16 vCPUs (Intel Xeon).", "Our DFT code, r²SCAN single point with band energies (8 atoms, 245 k-points, bands at 4 k-points): 5 s on 4 vCPUs (Intel Xeon).", "Our DFT code, r²SCAN DFPT Γ-point phonons, permittivity and Born charges with their ground state (8 atoms, 128 k-points, further k-points of its own for the field's response): 17 s on 4 vCPUs (AMD EPYC).", "pydefect, finite-size charge corrections, 10 runs: 2 to 4 s each on 4 vCPUs, summing to 24 s.", "Its runs, timed or not, include those on the perfect crystal, and the semilocal search for the defect's structures."]}}